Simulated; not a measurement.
{"step": "Hf(N(CH3)2)3(NH3)(Cp)* → Hf(N(CH3)2)3(NH2)(Cp)* + H*", "abbreviations": {"Cp": "cyclopentadienyl, C5H5"}, "face": "HfN(100)", "about": "Part of a network of reactions for the thermal atomic layer deposition of HfN on itself. The slab was cut from the crystal at rev-vdW-DF2's lattice (a = 4.529 Å), and is 6.9 Å thick, with its lowest 50% of atoms held and Hf and N outermost. In rev-vdW-DF2 it had the lowest surface energy of 6 endings with the film's own formula, of 6 low-index faces that aren't polar, each in its smallest cell. In rev-vdW-DF2's tests of this slab with Cl, CO and an adatom, a finer k-mesh than the energies' moved an energy of adsorption by up to 0.02 eV (1.1%), a wider cell (where the site was the same) by 0.01 eV (0.6%), and more held layers by 0.07 eV (3.0%), where the percentages are of those energies' mean size. Its low work function can bring the program's warning of density in the vacuum, but 7.5 Å more vacuum moved the energies of NH₃, NH₂ and Br by at most 0.001 eV (0.1% of their binding). Vibrations are taken on a rigid slab, so by the reduced mass the stretch of a bond to one of its N, other than H's, can be a quarter or more too low.", "method": "Plane-wave PAW DFT in our DFT code. rev-vdW-DF2 made the structures and vibrations, from starts that learned potentials proposed, and r²SCAN+rVV10, optB88-vdW and RPBE are single points on those structures. optB88-vdW is close kin to rev-vdW-DF2, so their agreement shows little, and RPBE has no dispersion, so it binds large fragments too weakly. A star marks what is adsorbed. Each fragment is alone in its cell on a clean face, where a film that grows is crowded and rough. Energies are electronic, with no zero-point energy unless they say so. The slab is Hf60N60, with its lowest 60 atoms held, in a cell of 1.54 nm² by 27.5 Å, with a dipole correction. Its k-mesh is 2×2 shifted for structures and 3×3 shifted for energies, which are extrapolated from a Gaussian smearing of 0.2 eV. Each energy had a search for lower electronic states. rev-vdW-DF2's also tested for a magnet, and the other methods have spin only where it found one. Wavenumbers are with the slab held still, so by the reduced mass the stretch of a bond to one of its atoms is too low, by up to about half where that atom is much the lighter. Reactants and products are each at their lowest found, and apart, from runs that aren't among those timed here. Atoms count as bonded within 1.22 times the sum of their covalent radii plus 0.1 Å, and hollows of different stacking aren't told apart.", "search": "The learned potential PET-MAD began 18 scans and 40 guesses with the bonds half made, and refined the lowest, which it also tried at 24 other places. Another learned potential climbed from 32 copies of the lowest tops. DFT tried 3 of the lowest paths, and a lower one may exist. Moves between sites and conformers are taken to be faster than the step. One calculator jumped between all these structures, which is the likely cause of any warning on its trajectory's energy.", "known_errors": ["Against 15 barriers of small molecules on Ru, Rh, Ir and NiAl, derived from measurements (three are those of functionals that match molecular beams, one of them RPBE), the mean absolute error was 0.41 eV (46% of the mean size) in rev-vdW-DF2, 0.50 (55%) in r²SCAN+rVV10, 0.35 (39%) in optB88-vdW and 0.16 (18%) in RPBE. On average rev-vdW-DF2 put the 7 from the gas 0.56 eV (77%) too low, the 5 splittings on the surface 0.29 eV (31%) too low and the 3 recombinations 0.28 eV (22%) too high. In rev-vdW-DF2, 29 differences between them of over 0.2 eV (0.87 on average) were 58% off, and 86% had the right sign. So rev-vdW-DF2 missed our pass mark (0.2 eV and 25%, with differences under 50% off and 85% right in sign). RPBE met it. Trends between faces are barely tested. No measured case had a halogen, a precursor or a large ligand, or was on Mo or a silicide.", "In all 26 whole reactions that were checked against tabulated enthalpies (of metal halides, carbonyls and RuO₄), all four methods put the way from the gaseous precursor to the film too far uphill, by a mean 1.6 to 1.9 eV a molecule (47% to 57% of the mean size). Their spread doesn't show this error, and how it's shared among the steps is unknown.", "A random 162 steps were searched again on PET-MAD alone, about three times as hard and from another seed. In rev-vdW-DF2 its top was over 0.1 eV lower (about 14% of a typical barrier) in 24, and that much higher in 11. Only 10 of the lower ones were converged saddles that lead to the products, and those were at most 0.5 eV lower.", "As a test of the program alone, VASP made r²SCAN+rVV10 single points on the same structures for 1099 steps of smaller fragments without spin. Its barriers differed from our DFT code's by a mean 0.004 eV (0.6% of their mean size), and by at most 0.03."], "outcome": "The top is a saddle that was converged on DFT's forces, with a negative curvature along its mode. DFT relaxations from its two sides gave the structures before and after it. Those could stop at 0.05 eV/Å, so either may be a shelf and no true minimum.", "top_above_the_reactants_eV": {"r²SCAN+rVV10": 1.65, "optB88-vdW": 1.67, "RPBE": 1.39}, "reaction_energy_eV": {"rev-vdW-DF2": -1.59, "r²SCAN+rVV10": -1.99, "optB88-vdW": -1.73, "RPBE": -1.35, "range": "0.64 eV, 38% of their mean size (0.40 eV without RPBE)", "signs": "agree"}, "rates": {"about": "By transition-state theory, at kT/h over the highest in free energy of the top and the two sides, with no tunnelling, diffusion or count of equivalent paths. Where two fragments meet, a constant is per site, and is to be multiplied by both coverages. The adsorbate's atoms vibrate harmonically on a rigid slab, with imaginary modes and those under 50 cm⁻¹ raised to that, which understates the entropy of what is loosely bound.", "°C": [200, 300, 400], "forward": {"rev-vdW-DF2_zero_point_change_to_the_top_eV": -0.13, "rev-vdW-DF2_prefactor_over_the_top_at_300_°C_per_s": "1.1e+12", "log10_rate_constant_per_s": {"rev-vdW-DF2": [-3.4, -0.7, 1.2], "r²SCAN+rVV10": [-4.1, -1.3, 0.7], "optB88-vdW": [-4.4, -1.5, 0.5], "RPBE": [-1.3, 1.0, 2.6], "range": [3.1, 2.5, 2.1], "range_without_RPBE": [1.0, 0.8, 0.7]}}, "backward": {"rev-vdW-DF2_zero_point_change_to_the_top_eV": 0.02, "rev-vdW-DF2_prefactor_over_the_top_at_300_°C_per_s": "1.0e+13", "log10_rate_constant_per_s": {"rev-vdW-DF2": [-21.0, -15.0, -10.9], "r²SCAN+rVV10": [-26.0, -19.2, -14.4], "optB88-vdW": [-23.5, -17.1, -12.6], "RPBE": [-16.4, -11.2, -7.6], "range": [9.6, 8.0, 6.8], "range_without_RPBE": [5.0, 4.2, 3.5]}}}, "in_rev-vdW-DF2": {"apart": {"Hf(N(CH3)2)3(NH3)(Cp)*": "Hf to 4 Hf and 1 N; N to 1 Hf (×3)", "Hf(N(CH3)2)3(NH2)(Cp)*": "Hf to 4 Hf and 1 N; N to 1 Hf (×4)", "H*": "H to 1 Hf"}, "along_the_path": {"before": {"eV_against_the_top_on_the_structures_mesh": -0.1, "parting_N39–H41_Å": 1.07, "bonded": "N to 1 Hf (×3); H to 1 Hf (×2)"}, "top": {"eV_against_the_top_on_the_structures_mesh": 0.0, "parting_N39–H41_Å": 1.25, "bonded": "N to 1 Hf (×3); H to 1 Hf (×2)"}, "after": {"eV_against_the_top_on_the_structures_mesh": -0.66, "parting_N39–H41_Å": 2.12, "bonded": "N to 1 Hf (×3); C to 1 Hf; H to 1 Hf; H to 1 N"}}, "at_the_top": {"bonds_to_the_slab_Å": {"N6–Hf(s)": [2.58], "H19–Hf(s)": [2.26], "N24–Hf(s)": [2.67], "N39–Hf(s)": [2.44], "H41–Hf(s)": [2.1]}, "own_bonds_Å": {"Hf1–N6": 2.38, "C2–N6": 1.48, "N6–C7": 1.48, "Hf1–N15": 2.07, "C11–N15": 1.46, "N15–C16": 1.44, "Hf1–N24": 2.34, "C20–N24": 1.48, "N24–C25": 1.48, "Hf1–C29": 2.53, "Hf1–C31": 2.5, "C29–C31": 1.42, "Hf1–C33": 2.49, "C31–C33": 1.42, "Hf1–C35": 2.52, "C33–C35": 1.42, "Hf1–C37": 2.53, "C29–C37": 1.42, "C35–C37": 1.42, "Hf1–N39": 2.26, "N39–H41": 1.25}, "bader_charge_e": -0.41, "bader_charges_e": {"Hf1": 2.25, "C2": 0.3, "N6": -1.15, "C7": 0.3, "C11": 0.35, "N15": -1.15, "C16": 0.29, "C20": 0.29, "N24": -1.16, "C25": 0.3, "C29": -0.14, "C31": -0.16, "C33": -0.17, "C35": -0.13, "C37": -0.14, "N39": -1.27}, "work_function_eV": {"clean": 2.87, "with_it": 2.31}, "d_band_centre_of_the_bonded_atoms_when_clean_eV": 1.44, "largest_move_of_a_slab_atom_Å": 0.14, "wavenumbers_cm-1": "1086i 40 52 65 75 86 93 105 124 142 146 155 165 181 196 198 201 210 224 230 242 250 263 267 269 284 298 312 321 325 339 342 368 388 400 437 464 483 492 507 532 597 604 732 740 788 802 811 835 837 876 880 884 897 959 1008 1010 1013 1014 1031 1057 1061 1064 1065 1074 1076 1080 1109 1113 1118 1129 1144 1184 1184 1221 1250 1286 1334 1365 1369 1371 1377 1396 1400 1402 1406 1406 1411 1414 1419 1422 1429 1432 1439 1442 1446 1452 1463 1467 1506 1564 2755 2791 2811 2819 2821 2822 2823 2857 2859 2864 2866 2883 2888 2966 2986 3036 3047 3061 3126 3127 3141 3154 3166 3320 3409", "structure_Å": "Hf1 0.00 0.00 3.58; C2 -3.10 0.49 2.96; H3 -3.26 0.51 4.06; H4 -3.14 -0.54 2.61; H5 -3.97 1.04 2.52; N6 -1.83 1.14 2.57; C7 -2.01 2.55 2.98; H8 -2.23 2.66 4.06; H9 -2.88 3.00 2.45; H10 -1.14 3.18 2.75; C11 -2.13 -2.14 4.79; H12 -1.85 -3.13 5.20; H13 -3.14 -2.26 4.34; H14 -2.22 -1.43 5.62; N15 -1.17 -1.70 3.79; C16 -1.28 -2.56 2.65; H17 -1.18 -3.64 2.91; H18 -2.27 -2.48 2.14; H19 -0.44 -2.37 1.95; C20 2.00 -2.47 3.10; H21 1.12 -3.07 2.84; H22 2.88 -2.94 2.62; H23 2.15 -2.54 4.19; N24 1.87 -1.06 2.65; C25 3.19 -0.47 2.97; H26 3.43 -0.53 4.04; H27 3.28 0.58 2.65; H28 3.99 -1.03 2.44; C29 1.45 1.31 5.19; H30 2.33 1.82 4.81; C31 0.14 1.85 5.26; H32 -0.15 2.85 4.95; C33 -0.72 0.86 5.81; H34 -1.79 0.97 5.99; C35 0.06 -0.29 6.08; H36 -0.28 -1.23 6.50; C37 1.40 -0.02 5.69; H38 2.23 -0.71 5.77; N39 0.89 1.50 2.15; H40 1.90 1.59 2.29; H41 0.46 0.77 1.24; H42 0.43 2.42 2.27; Hf(s) -1.92 1.23 -0.01; Hf(s) -1.14 -1.91 -0.15; Hf(s) 2.00 -1.12 -0.02; Hf(s) 1.26 2.09 -0.19"}}, "notes": ["Whatever has over nine atoms other than H is in a wider cell than the rest. Each energy is taken against its own cell's clean slab."], "run_times": ["a search for a fragment's poses with the learned potential PET-MAD (162 atoms): 2,014 s on 16 vCPUs (AMD EPYC).", "a search for a step's saddles with the learned potential PET-MAD (162 atoms): 2,731 s on 16 vCPUs (Intel Xeon).", "rev-vdW-DF2 search for a saddle and its ends in our DFT code, with the learned potential PET-MAD choosing the steps, 2 runs (162 atoms): 1,355 to 6,633 s each on 16 vCPUs (Intel Xeon).", "rev-vdW-DF2 relaxation of a slab in our DFT code (120 atoms): 125 s on 16 vCPUs (AMD EPYC).", "a run of our DFT code that needed more memory, 8 runs (120 to 162 atoms): 345 to 1,613 s each on 16 vCPUs (AMD EPYC, Intel Xeon).", "rev-vdW-DF2 single point on a slab in our DFT code, with a search for lower electronic states, 2 runs (120 to 162 atoms): 616 to 1,102 s each on 32 vCPUs (AMD EPYC, Intel Xeon).", "r²SCAN+rVV10 single point on a slab in our DFT code, with a search for lower electronic states, 2 runs (120 to 162 atoms): 994 to 1,542 s each on 16 vCPUs (Intel Xeon).", "optB88-vdW single point on a slab in our DFT code, with a search for lower electronic states, 2 runs (120 to 162 atoms): 262 to 323 s each on 16 vCPUs (Intel Xeon).", "RPBE single point on a slab in our DFT code, with a search for lower electronic states, 2 runs (120 to 162 atoms): 217 to 226 s each on 16 vCPUs (AMD EPYC, Intel Xeon).", "rev-vdW-DF2 single point on a slab in our DFT code, with a search for lower electronic states (120 atoms): 122 s on 16 vCPUs (AMD EPYC).", "searches for saddles and their ends with a learned potential, and not DFT (162 atoms): 29 s on one shared H100.", "rev-vdW-DF2 force constants of an adsorbate by finite differences in our DFT code, 7 runs (162 atoms): 1,671 to 2,287 s each on 32 vCPUs (AMD EPYC)."]}